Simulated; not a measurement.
{"formula": "IrSi", "space_group": "Pnma", "property": "relaxed structure and ground state", "method": {"name": "PBEsol", "program": "dft", "in_general": "The crystal is relaxed with density functional theory in a plane-wave PAW code, using PBEsol, a GGA functional, with spin. DFT starts from a learned potential's guess (PET-MAD or PET-OMat) where that lies near the starting structure, and from the starting structure too where the guess goes far. A few collinear magnetic orders are tried wherever a moment survives, and the relaxation keeps the starting symmetry unless such an order lowers it. All this is at 0 K, for perfectly ordered crystals, without zero-point energy, spin–orbit coupling, a Hubbard U or long-range dispersion forces."}, "structure": {"cell": {"a": 5.532, "b": 3.229, "c": 6.266}, "sites": [["Ir", "4c", 0.0039, 0.25, 0.2042], ["Si", "4c", 0.1823, 0.25, 0.5626]], "relaxed_in": "PBEsol", "starting_structure": "a measured one from the Crystallography Open Database", "before_relaxation": {"space_group": "Pnma", "cell": {"a": 5.558, "b": 3.211, "c": 6.273}, "sites": [["Ir", "4c", 0.005, 0.25, 0.2], ["Si", "4c", 0.19, 0.25, 0.57]]}}, "values": {"volume_Å3_per_atom": 13.99, "density_g_per_cm3": 13.07, "formation_energy_eV_per_atom": -0.729, "band_gap_eV": 0.0, "magnetic_order": "none"}, "measured": ["Measured at an unlisted temperature: a = 5.558 Å, b = 3.211 Å and c = 6.273 Å (Korst et al., Journal of Physical Chemistry 61, 1541, 1957; COD 1527672). The relaxed volume is the same. In the measured cell, the relaxed fractional coordinates put every atom within 0.07 Å of its measured place."], "notes_on_the_results": {"notes": ["Relaxed IrSi: space group Pnma, 8 atoms in the primitive cell, 13.99 Å³ per atom, 13.07 g/cm³", "Neighbours: Ir has 6 Si at 2.41 to 2.53 Å and 4 Ir (2 at 2.82 and 2 at 3.03 Å). Si has 6 Ir at 2.41 to 2.53 Å and 2 Si at 2.70 Å.", "Formation energy: −0.729 eV per atom, from fcc Ir (space group Fm-3m) and Si (space group Fd-3m).", "Magnetism: no moments. No lower state came from starting with parallel spins.", "Band gap (PBEsol): none, so it is a metal. The density of states at the Fermi level, averaged over about 0.1 eV, is 0.37 per eV per atom."]}, "run_times": {"this_calculation": ["PBEsol single point, 5 runs (8 atoms): from 6 s (90 k-points, spin-polarised) to 12 s (792 k-points) on 4 vCPUs (AMD EPYC), summing to 41 s.", "PBEsol relaxation, 2 runs (8 atoms): 14 s (320 k-points, 8 steps) and 14 s (360 k-points, 5 steps) on 4 vCPUs (AMD EPYC).", "PBEsol single point with band energies (8 atoms, 400 k-points, bands at 325 k-points): 12 s on 4 vCPUs (AMD EPYC).", "Together these used 5.4 vCPU-minutes."]}}